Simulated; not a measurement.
{"series": "Crystals in Fm-3m with 1 As and 1 X in the primitive cell: Hall coefficients", "what_changes": "the element X, and at times its site or the structure's type", "about": "These values are gathered from the members' own records, and the series may have further members that aren't given here. A pair of members is compared in the methods that have both. The methods disagree on it if two put it in opposite orders, each by more than any stated margin, and it's otherwise too close to tell if one is within that margin. Signs are counted likewise. A percentage is null where the mean size is within the margin. Agreement between methods doesn't show that they're right.", "quantities": [{"quantity": "the mean weak-field Hall coefficient at 295 K, for equal mean free paths, in 1e-10 m³/C", "methods_and_checks": ["Plane-wave PAW DFT, on perfect crystals at zero pressure, some of which may really be disordered, or stable only at another pressure or temperature. The main method is r²SCAN. Every method takes the main one's 0 K lattice. The transport is semiclassical, and the scattering isn't calculated: all states are assumed to have equal paths. The mean is a third of the Hall tensor's trace, and is negative for electrons. Our Hall coefficients missed their lab check, which was fixed beforehand for equal paths. In 15 nonmagnetic compounds at room temperature, two of them silicides and none an aluminide, the main method's differed from the measured ones by a median 59%, with one sign wrong, and 5 of 14 elements' signs were wrong too. For equal times the compounds' differed by 57%, with no sign wrong. With the phonons' own scattering they differed by 39%, with no sign wrong, in the 14 that gave a value. Most of the measurements are of films or were read off figures, and three doubtful ones were left out. Other studies of three of our worst misses, which we looked for only afterwards, differ from those used by up to tenfold and lie nearer to ours, so these figures may overstate our errors up to twofold."], "members": [{"member": "ScAs (Fm-3m)", "note": "The mean Hall coefficient's sign depends on the scattering: r²SCAN's for equal paths is the opposite of that for equal times and the phonons' own scattering in r²SCAN, PBEsol and RPBE, and so may be wrong. In r²SCAN its bands' parts of the mean Hall coefficient for equal paths nearly cancel, so unequal scattering could change even its sign.", "r²SCAN": -6.21, "PBEsol": -4.59, "LAK": -6.96, "HSE06": -7.71, "r²SCAN with spin–orbit coupling": -6.77}, {"member": "YAs (Fm-3m)", "note": "The mean Hall coefficient's sign depends on the scattering: r²SCAN's for equal paths is the opposite of that for the phonons' own scattering in PBEsol, and so may be wrong. In r²SCAN its bands' parts of the mean Hall coefficient for equal paths nearly cancel, so unequal scattering could change even its sign.", "r²SCAN": -16.8, "PBEsol": -8.89, "LAK": -24.2, "HSE06": -23.2, "r²SCAN with spin–orbit coupling": -24.2}, {"member": "ZrAs (Fm-3m)", "note": "Its lattice has imaginary harmonic phonons at 295 K in RPBE, of up to 3.5i meV. Whether the real crystal keeps this structure wasn't calculated. In RPBE the program warned that its phonons hadn't converged with their meshes.", "r²SCAN": -1.98, "PBEsol": -1.77, "LAK": -1.99, "HSE06": -1.81, "r²SCAN with spin–orbit coupling": -1.96}, {"member": "SnAs (Fm-3m)", "r²SCAN": -2.58, "PBEsol": -2.53, "LAK": -2.62, "HSE06": -2.58, "r²SCAN with spin–orbit coupling": -2.58}], "agreement": {"margin": 0.05, "all methods": {"on_each_member's_sign": {"agree": 4, "disagree": 0}, "on_each_pair's_order": {"agree": 6, "disagree": 0}}, "PBEsol against r²SCAN": {"on_each_member's_sign": {"agree": 4, "disagree": 0}, "on_each_pair's_order": {"agree": 6, "disagree": 0}, "mean_difference": 2.45, "mean_absolute_difference_as_percent_of_the_mean_size": 35.5, "mean_absolute_difference_in_changes_between_members_as_percent_of_their_mean_size": 52.0}, "LAK against r²SCAN": {"on_each_member's_sign": {"agree": 4, "disagree": 0}, "on_each_pair's_order": {"agree": 6, "disagree": 0}, "mean_difference": -2.05, "mean_absolute_difference_as_percent_of_the_mean_size": 29.7, "mean_absolute_difference_in_changes_between_members_as_percent_of_their_mean_size": 47.6}, "HSE06 against r²SCAN": {"on_each_member's_sign": {"agree": 4, "disagree": 0}, "on_each_pair's_order": {"agree": 6, "disagree": 0}, "mean_difference": -1.93, "mean_absolute_difference_as_percent_of_the_mean_size": 29.3, "mean_absolute_difference_in_changes_between_members_as_percent_of_their_mean_size": 44.1}, "r²SCAN with spin–orbit coupling against r²SCAN": {"on_each_member's_sign": {"agree": 4, "disagree": 0}, "on_each_pair's_order": {"agree": 6, "disagree": 0}, "mean_difference": -1.98, "mean_absolute_difference_as_percent_of_the_mean_size": 28.9, "mean_absolute_difference_in_changes_between_members_as_percent_of_their_mean_size": 47.5}}}, {"quantity": "the mean weak-field Hall coefficient at 295 K, for equal relaxation times, in 1e-10 m³/C", "methods_and_checks": ["Plane-wave PAW DFT, on perfect crystals at zero pressure, some of which may really be disordered, or stable only at another pressure or temperature. The main method is r²SCAN. Every method takes the main one's 0 K lattice. The transport is semiclassical, and the scattering isn't calculated: all states are assumed to have equal times. The mean is a third of the Hall tensor's trace, and is negative for electrons. Our Hall coefficients missed their lab check, which was fixed beforehand for equal paths. In 15 nonmagnetic compounds at room temperature, two of them silicides and none an aluminide, the main method's differed from the measured ones by a median 59%, with one sign wrong, and 5 of 14 elements' signs were wrong too. For equal times the compounds' differed by 57%, with no sign wrong. With the phonons' own scattering they differed by 39%, with no sign wrong, in the 14 that gave a value. Most of the measurements are of films or were read off figures, and three doubtful ones were left out. Other studies of three of our worst misses, which we looked for only afterwards, differ from those used by up to tenfold and lie nearer to ours, so these figures may overstate our errors up to twofold."], "members": [{"member": "ScAs (Fm-3m)", "note": "The mean Hall coefficient's sign depends on the scattering: r²SCAN's for equal paths is the opposite of that for equal times and the phonons' own scattering in r²SCAN, PBEsol and RPBE, and so may be wrong. In r²SCAN its bands' parts of the mean Hall coefficient for equal paths nearly cancel, so unequal scattering could change even its sign.", "r²SCAN": 4.19, "PBEsol": -0.055, "LAK": 6.23, "HSE06": 6.71, "r²SCAN with spin–orbit coupling": 0.934}, {"member": "YAs (Fm-3m)", "note": "The mean Hall coefficient's sign depends on the scattering: r²SCAN's for equal paths is the opposite of that for the phonons' own scattering in PBEsol, and so may be wrong. In r²SCAN its bands' parts of the mean Hall coefficient for equal paths nearly cancel, so unequal scattering could change even its sign.", "r²SCAN": -11.9, "PBEsol": -7.46, "LAK": -12.1, "HSE06": -15.2, "r²SCAN with spin–orbit coupling": -30.0}, {"member": "ZrAs (Fm-3m)", "note": "Its lattice has imaginary harmonic phonons at 295 K in RPBE, of up to 3.5i meV. Whether the real crystal keeps this structure wasn't calculated. In RPBE the program warned that its phonons hadn't converged with their meshes.", "r²SCAN": -2.24, "PBEsol": -1.95, "LAK": -2.25, "HSE06": -1.91, "r²SCAN with spin–orbit coupling": -2.19}, {"member": "SnAs (Fm-3m)", "r²SCAN": -1.97, "PBEsol": -1.86, "LAK": -2.02, "HSE06": -1.95, "r²SCAN with spin–orbit coupling": -1.95}], "agreement": {"margin": 0.05, "all methods": {"on_each_member's_sign": {"agree": 3, "disagree": 1}, "on_each_pair's_order": {"agree": 5, "disagree": 0, "too_close_to_tell": 1}}, "PBEsol against r²SCAN": {"on_each_member's_sign": {"agree": 3, "disagree": 1}, "on_each_pair's_order": {"agree": 6, "disagree": 0}, "mean_difference": 0.149, "mean_absolute_difference_as_percent_of_the_mean_size": 44.8, "mean_absolute_difference_in_changes_between_members_as_percent_of_their_mean_size": 54.0}, "LAK against r²SCAN": {"on_each_member's_sign": {"agree": 4, "disagree": 0}, "on_each_pair's_order": {"agree": 6, "disagree": 0}, "mean_difference": 0.445, "mean_absolute_difference_as_percent_of_the_mean_size": 11.3, "mean_absolute_difference_in_changes_between_members_as_percent_of_their_mean_size": 13.9}, "HSE06 against r²SCAN": {"on_each_member's_sign": {"agree": 4, "disagree": 0}, "on_each_pair's_order": {"agree": 5, "disagree": 0, "too_close_to_tell": 1}, "mean_difference": -0.107, "mean_absolute_difference_as_percent_of_the_mean_size": 30.4, "mean_absolute_difference_in_changes_between_members_as_percent_of_their_mean_size": 36.6}, "r²SCAN with spin–orbit coupling against r²SCAN": {"on_each_member's_sign": {"agree": 4, "disagree": 0}, "on_each_pair's_order": {"agree": 6, "disagree": 0}, "mean_difference": -5.32, "mean_absolute_difference_as_percent_of_the_mean_size": 105.5, "mean_absolute_difference_in_changes_between_members_as_percent_of_their_mean_size": 118.9}}}, {"quantity": "the mean weak-field Hall coefficient at 295 K, for the phonons' own scattering, in 1e-10 m³/C", "methods_and_checks": ["Plane-wave PAW DFT, on perfect crystals at zero pressure, some of which may really be disordered, or stable only at another pressure or temperature. The main method is r²SCAN. The linearised Boltzmann equation was solved at 295 K, at each functional's own 0 K lattice and without spin–orbit coupling, with harmonic phonons and their couplings from density-functional perturbation theory. It leaves out thermal expansion, anharmonicity, defects and all other scattering. The mean is a third of the Hall tensor's trace, and is negative for electrons. Our Hall coefficients missed their lab check, which was fixed beforehand for equal paths. In 15 nonmagnetic compounds at room temperature, two of them silicides and none an aluminide, the main method's differed from the measured ones by a median 59%, with one sign wrong, and 5 of 14 elements' signs were wrong too. For equal times the compounds' differed by 57%, with no sign wrong. With the phonons' own scattering they differed by 39%, with no sign wrong, in the 14 that gave a value. Most of the measurements are of films or were read off figures, and three doubtful ones were left out. Other studies of three of our worst misses, which we looked for only afterwards, differ from those used by up to tenfold and lie nearer to ours, so these figures may overstate our errors up to twofold."], "members": [{"member": "ScAs (Fm-3m)", "note": "In r²SCAN the program puts the Hall tensor's numerical error at over 5%.", "r²SCAN": 0.631, "PBEsol": 1.94, "RPBE": 1.62}, {"member": "YAs (Fm-3m)", "note": "In PBEsol the program puts the Hall tensor's numerical error at over 5%. With the phonons' scattering, the methods disagree on the mean Hall coefficient's sign.", "r²SCAN": -12.7, "PBEsol": 1.55, "RPBE": -3.32}, {"member": "ZrAs (Fm-3m)", "note": "Its lattice has imaginary harmonic phonons at 295 K in RPBE, of up to 3.5i meV. Whether the real crystal keeps this structure wasn't calculated. In RPBE the program warned that its phonons hadn't converged with their meshes. In r²SCAN and PBEsol the program warned that its phonons hadn't converged with their meshes. There's no value in RPBE.", "r²SCAN": -5.55, "PBEsol": -1.85}, {"member": "SnAs (Fm-3m)", "note": "In r²SCAN, PBEsol and RPBE the program warned that its phonons hadn't converged with their meshes.", "r²SCAN": -2.16, "PBEsol": -1.87, "RPBE": -2.1}], "agreement": {"margin": 0.05, "all methods": {"on_each_member's_sign": {"agree": 3, "disagree": 1}, "on_each_pair's_order": {"agree": 3, "disagree": 2, "too_close_to_tell": 1}}, "PBEsol against r²SCAN": {"on_each_member's_sign": {"agree": 3, "disagree": 1}, "on_each_pair's_order": {"agree": 3, "disagree": 2, "too_close_to_tell": 1}, "mean_difference": 4.89, "mean_absolute_difference_as_percent_of_the_mean_size": 92.9, "mean_absolute_difference_in_changes_between_members_as_percent_of_their_mean_size": 102.0}, "RPBE against r²SCAN": {"on_each_member's_sign": {"agree": 3, "disagree": 0}, "on_each_pair's_order": {"agree": 3, "disagree": 0}, "mean_difference": 3.48, "mean_absolute_difference_as_percent_of_the_mean_size": 67.3, "mean_absolute_difference_in_changes_between_members_as_percent_of_their_mean_size": 69.9}}}, {"quantity": "the transverse magnetoresistance at 295 K, in 10 T and for a path of 10 nm, in %", "methods_and_checks": ["Plane-wave PAW DFT, on perfect crystals at zero pressure, some of which may really be disordered, or stable only at another pressure or temperature. The main method is r²SCAN. Every method takes the main one's 0 K lattice. The transport is semiclassical, and the scattering isn't calculated: all states are assumed to have equal paths. It's a mean over three axes at right angles, and has no lab check."], "members": [{"member": "ScAs (Fm-3m)", "r²SCAN": 1.3, "PBEsol": 1.1, "LAK": 1.4, "HSE06": 1.5, "r²SCAN with spin–orbit coupling": 1.2}, {"member": "YAs (Fm-3m)", "r²SCAN": 2.5, "PBEsol": 1.6, "LAK": 3.3, "HSE06": 3.0, "r²SCAN with spin–orbit coupling": 2.1}, {"member": "ZrAs (Fm-3m)", "note": "Its lattice has imaginary harmonic phonons at 295 K in RPBE, of up to 3.5i meV. Whether the real crystal keeps this structure wasn't calculated. In RPBE the program warned that its phonons hadn't converged with their meshes.", "r²SCAN": 0.42, "PBEsol": 0.46, "LAK": 0.41, "HSE06": 0.41, "r²SCAN with spin–orbit coupling": 0.41}, {"member": "SnAs (Fm-3m)", "r²SCAN": 0.24, "PBEsol": 0.28, "LAK": 0.21, "HSE06": 0.24, "r²SCAN with spin–orbit coupling": 0.24}], "agreement": {"margin": 0.01, "all methods": {"on_each_member's_sign": {"agree": 4, "disagree": 0}, "on_each_pair's_order": {"agree": 6, "disagree": 0}}, "PBEsol against r²SCAN": {"on_each_member's_sign": {"agree": 4, "disagree": 0}, "on_each_pair's_order": {"agree": 6, "disagree": 0}, "mean_difference": -0.255, "mean_absolute_difference_as_percent_of_the_mean_size": 26.5, "mean_absolute_difference_in_changes_between_members_as_percent_of_their_mean_size": 39.9}, "LAK against r²SCAN": {"on_each_member's_sign": {"agree": 4, "disagree": 0}, "on_each_pair's_order": {"agree": 6, "disagree": 0}, "mean_difference": 0.215, "mean_absolute_difference_as_percent_of_the_mean_size": 21.1, "mean_absolute_difference_in_changes_between_members_as_percent_of_their_mean_size": 33.9}, "HSE06 against r²SCAN": {"on_each_member's_sign": {"agree": 4, "disagree": 0}, "on_each_pair's_order": {"agree": 6, "disagree": 0}, "mean_difference": 0.172, "mean_absolute_difference_as_percent_of_the_mean_size": 15.9, "mean_absolute_difference_in_changes_between_members_as_percent_of_their_mean_size": 22.6}, "r²SCAN with spin–orbit coupling against r²SCAN": {"on_each_member's_sign": {"agree": 4, "disagree": 0}, "on_each_pair's_order": {"agree": 6, "disagree": 0}, "mean_difference": -0.128, "mean_absolute_difference_as_percent_of_the_mean_size": 11.4, "mean_absolute_difference_in_changes_between_members_as_percent_of_their_mean_size": 16.8}}}]}